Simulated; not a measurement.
{"formula": "Ba3As2O6", "space_group": "P-1", "property": "large polarons", "method": {"name": "r²SCAN, by Fröhlich's model and Feynman's solution of it, from the band masses, the Born charges and the vibrations at Γ", "program": "dft", "known_error": "In our tests on six simple semiconductors and halides, the electrons' coupling lay within 20% of the value that follows from measurements in five (listed by Devreese, arXiv:cond-mat/0004497) and was half of it in CuCl (whose measured phonon we took from memory), and holes, edges of d or f bands and compounds of Pb, Bi or Po weren't tested."}, "notes": ["Spin–orbit coupling is left out. Where an edge is made of the levels of As, other than s levels, it can change that carrier's mass severalfold, and the other values change with the mass.", "Masses are in electron masses, at the polar phonons' energy from each band edge, and α is the Fröhlich coupling. The model leaves out short-range forces, which can trap a carrier whatever its α.", "Here k is in the reciprocal vectors of the cell that is given.", "The remaining notes are on the crystal's structure and ground state.", "The gap in r²SCAN is typically 20 to 30% too narrow, by our tests."], "structure": {"cell": {"a": 5.894, "b": 9.458, "c": 12.13, "alpha": 104.24, "beta": 90.29, "gamma": 107.35}, "sites": [["Ba", "1a", 0, 0, 0], ["Ba", "2i", 0.1362, 0.2803, 0.7954], ["Ba", "2i", 0.2296, 0.3894, 0.2065], ["Ba", "2i", 0.3932, 0.7867, 0.4595], ["Ba", "2i", 0.4888, 0.9705, 0.8018], ["As", "2i", 0.0387, 0.0838, 0.3677], ["As", "2i", 0.2394, 0.5003, 0.5978], ["As", "2i", 0.3231, 0.6663, 0.9966], ["O", "2i", 0.0148, 0.5651, 0.3288], ["O", "2i", 0.0338, 0.0842, 0.2195], ["O", "2i", 0.0851, 0.7451, 1.0012], ["O", "2i", 0.2111, 0.9576, 0.3575], ["O", "2i", 0.2559, 0.0374, 0.6384], ["O", "2i", 0.373, 0.6777, 0.1415], ["O", "2i", 0.3673, 0.6942, 0.6757], ["O", "2i", 0.4212, 0.414, 0.6571], ["O", "2i", 0.4363, 0.1752, 0.0189]], "relaxed_in": "r²SCAN", "starting_structure": "a guess, made by putting other elements into another crystal's structure, and relaxing or resizing it with learned potentials"}, "values": {"electron_frohlich_coupling": 6.1, "electron_polaron_binding_meV": null, "electron_polaron_mass_m_e": null, "hole_frohlich_coupling": 10.1, "hole_polaron_binding_meV": null, "hole_polaron_mass_m_e": null, "mean_longitudinal_polar_phonon_meV": 37}, "ground_state": {"method": "r²SCAN", "program": "dft", "energy_above_hull_meV_per_atom": 0, "magnetic_order": "none"}, "notes_on_the_results": {"notes": ["ε∞ is 3.55 and ε₀ is 14.2, and 1/ε∞ − 1/ε₀, as a mean over directions, is 0.210. The longitudinal polar modes that screen most lie between 16 and 90 meV. One mean stands for them only roughly.", "Electrons, at a point near k = (0.29, 0.31, −0.04): the conductivity mass is 1.9, and α uses ⟨√m⟩² = 2.0. Summed over the polar modes, α is 6.10, and with a mean phonon of 37 meV the length √(ħ/2mω) is 7.1 Å. The polaron is bound by 254 meV, and its mass is 19. By direction and band, the masses run from about 1.4 to 4.5 or more, so one mass stands for them only roughly. The polaron's binding and mass count as no value, since so strongly coupled a carrier may well trap itself and hop, which a large polaron's model doesn't describe. Another valley at the zone-boundary point k = (0, 0, 0.5), 0.08 eV further from the gap, is left out.", "Holes, at the zone-boundary point k = (0.5, −0.5, 0.5): the conductivity mass is 5.2, and α uses ⟨√m⟩² = 5.6. Summed over the polar modes, α is 10.13, and with a mean phonon of 37 meV the length √(ħ/2mω) is 4.3 Å. The polaron is bound by 511 meV, and its mass is 870. By direction and band, the masses run from about 3.3 to 10 or more, so one mass stands for them only roughly. The polaron's binding and mass count as no value, since so strongly coupled a carrier may well trap itself and hop, which a large polaron's model doesn't describe."]}, "run_times": {"this_property": ["r²SCAN DFPT Γ-point phonons, permittivity and Born charges with their ground state (33 atoms, 16 k-points, further k-points of its own for the field's response): 4.8 min on 16 vCPUs (Intel Xeon).", "r²SCAN single point with band energies, 6 runs (33 atoms, 16 k-points): from 17 s (bands at 1 k-point) to 3.0 min (bands at 393 k-points) on 16 vCPUs (Intel Xeon), summing to 6.3 min.", "Together these used 3.0 vCPU-hours."]}}